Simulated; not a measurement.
{"series": "Mn through openings in monolayer 1T-PtS₂", "what_changes": "the opening", "about": "These values are gathered from the members' own records, and the series may have further members that aren't given here. A pair of members is compared in the methods that have both. The methods disagree on it if two put it in opposite orders, each by more than any stated margin, and it's otherwise too close to tell if one is within that margin. Signs are counted likewise. A percentage is null where the mean size is within the margin. Agreement between methods doesn't show that they're right.", "quantities": [{"quantity": "the barrier for one neutral atom to pass through, from where it lands on the upper face (0 where it falls into the opening; a low one can hide a deep trap, as it leaves out the energy to get away), in eV"}, {"quantity": "the atom's binding energy in the deepest minimum that was found at the opening with the sheet's atoms in their places, from the free atom (positive where it binds), in eV", "methods_and_checks": ["Plane-wave PAW DFT in our DFT code, on a neutral, free-standing sheet. r²SCAN+rVV10 (in TaS₂ and NbS₂, rev-vdW-DF2) relaxed the minima and paths, which the learned potential PET-MAD-S 1.6 proposed, and the other functionals are single points at its structures. The barriers are unchecked, as we found no measured one for a metal's passage through a known opening. Against related measurements, mostly on supported sheets or bulk crystals, r²SCAN+rVV10 missed two of our marks. Taking a top under the free atom's energy plus 0.3 eV as passable, it gave 4 of 5 reported outcomes (3 of them inferred with DFT's help), but not the only one that was blocked, Au at bilayer silica. For K on graphene it gave a binding 46% (0.46 eV) stronger, and a height just over 7% lower, than those on graphite, against marks of 25% and 7%. It met our marks on 6 bond lengths in graphene's holes (1.2% off on average; 4 are EXAFS fits of N-doped carbon powders) and on adatoms' sites and magnetism (5 of 6 right, but not Co's site). The search can miss a lower path or minimum. A second one, with other random starts and twice the effort, moved 5 of 58 random cases' barriers by over 0.1 eV: one down by 0.4 eV (53%), and four up by 8 to 14%. Another learned potential led DFT to a barrier over 0.1 eV lower in 2 of 27 (by 4 to 5%), and to such a deeper minimum in 1 of 28 (by 7% of its binding). Cells about twice as large moved 10 barriers by 0.05 eV on average (1.5% of their mean, but 45% of the smallest), and their binding energies by up to 7%, though the cases that depend most on the k-mesh weren't among them. In 4 cases VASP, on the same structures, differed by up to 0.02 eV in the barrier (at most 8%) and up to 0.13 eV in the binding energy (29% of that one)."], "members": [{"member": "no defect", "r²SCAN+rVV10": 2.87, "HSE06+rVV10": 2.34, "rev-vdW-DF2": 2.7, "RPBE": 2.27}, {"member": "one S vacancy in the upper face", "note": "In r²SCAN+rVV10 a minimum with an atom of the sheet out of its place lies 0.2 eV deeper.", "r²SCAN+rVV10": 4.04, "HSE06+rVV10": 3.67, "rev-vdW-DF2": 3.78, "RPBE": 3.1}, {"member": "two S vacancies, one in each face and as close as they can be", "note": "In r²SCAN+rVV10 a minimum with an atom of the sheet out of its place lies 0.4 eV deeper. ", "r²SCAN+rVV10": 4.11, "HSE06+rVV10": 3.78, "rev-vdW-DF2": 3.83, "RPBE": 3.16}], "agreement": {"margin": 0.1, "all methods": {"on_each_member's_sign": {"agree": 3, "disagree": 0}, "on_each_pair's_order": {"agree": 2, "disagree": 0, "too_close_to_tell": 1}}, "HSE06+rVV10 against r²SCAN+rVV10": {"on_each_member's_sign": {"agree": 3, "disagree": 0}, "on_each_pair's_order": {"agree": 2, "disagree": 0, "too_close_to_tell": 1}, "mean_difference": -0.41, "mean_absolute_difference_as_percent_of_the_mean_size": 11.2, "mean_absolute_difference_in_changes_between_members_as_percent_of_their_mean_size": 16.1}, "rev-vdW-DF2 against r²SCAN+rVV10": {"on_each_member's_sign": {"agree": 3, "disagree": 0}, "on_each_pair's_order": {"agree": 2, "disagree": 0, "too_close_to_tell": 1}, "mean_difference": -0.237, "mean_absolute_difference_as_percent_of_the_mean_size": 6.4, "mean_absolute_difference_in_changes_between_members_as_percent_of_their_mean_size": 8.9}, "RPBE against r²SCAN+rVV10": {"on_each_member's_sign": {"agree": 3, "disagree": 0}, "on_each_pair's_order": {"agree": 2, "disagree": 0, "too_close_to_tell": 1}, "mean_difference": -0.83, "mean_absolute_difference_as_percent_of_the_mean_size": 22.6, "mean_absolute_difference_in_changes_between_members_as_percent_of_their_mean_size": 28.2}}}]}